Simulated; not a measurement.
{"formula": "Ti3RuTe6", "space_group": "R-3", "property": "relaxed structure and formation energy", "method": {"name": "r²SCAN", "program": "dft", "known_error": "On compounds other than oxides and halides in our tests, it missed measured formation enthalpies by 0.06 eV per atom and volumes by 1.6% on average. Its competing phases and elements may have used any of our builds. Put on one zero, their energies agreed within 0.13 meV per atom in nine of ten, but about one magnetic run in fifty ended in another state."}, "notes": ["A learned potential took the relaxation's first steps, and DFT finished it. No distortion of lower symmetry was looked for, except any that an order of spins or orbitals brings, so the crystal may be unstable against one.", "The values with spin–orbit coupling rest on a further run, with no atom moved and the spins started along c. All the others leave it out.", "The hull is built from a list of measured and predicted phases of these elements, in the same method. Most of those were relaxed by a learned potential and then loosely by DFT, which in a few left the potential's cell as it was.", "In our tests the cohesive energies of 22 transition metals missed by 0.4 eV per atom on average, and a compound carries its elements' errors in proportion.", "The states at the Fermi level are averaged over about 0.1 eV.", "A label such as Ti1 counts that element's sites, in the structure's order.", "Our list of phases has no other structure of this formula, so none was compared.", "r²SCAN can give a metal moments that are too large, or that the real one lacks, and can choose the wrong order."], "structure": {"cell": {"a": 6.7, "c": 18.87}, "sites": [["Ti", "3a", 0, 0, 0], ["Ti", "6c", 0, 0, 0.3349], ["Ru", "3b", 0, 0, 0.5], ["Te", "18f", 0.0002, 0.3372, 0.4216]], "relaxed_in": "r²SCAN", "before_relaxation": {"source": "a calculated one from the Open Quantum Materials Database", "space_group": "R-3", "cell": {"a": 6.594, "c": 19.02}, "sites": [["Ti", "3a", 0, 0, 0], ["Ti", "6c", 0, 0, 0.3354], ["Ru", "3b", 0, 0, 0.5], ["Te", "18f", 0.0017, 0.3427, 0.4227]]}}, "values": {"formation_energy_eV_per_atom": -0.698, "energy_above_hull_meV_per_atom": 65, "cohesive_energy_eV_per_atom": 4.1, "band_gap_eV": 0.0, "states_at_fermi_level_per_eV_per_atom": 0.37, "unenhanced_sommerfeld_coefficient_mJ_per_K2_per_mol_of_atoms": 0.88, "density_g_per_cm3": 6.86, "volume_Å3_per_atom": 24.45, "magnetic_order": "ferromagnetic", "kind_of_order_is_decided_in_this_method": true, "net_moment_μB_per_formula_unit": 1.9, "formation_energy_with_spin_orbit_eV_per_atom": -0.692, "band_gap_with_spin_orbit_eV": 0.0, "states_at_fermi_level_with_spin_orbit_per_eV_per_atom": 0.37, "dimensions_of_bonding": 3, "is_polar": false, "nearest_neighbours_Å": {"Ru–Te": 2.7, "Ti–Te": 2.78}, "neighbours": {"Ti1": "6 Te at 2.78 Å [TiTe₆ octahedron]", "Ti2": "6 Te at 2.79 Å and 1 Ru at 3.12 Å [TiTe₆ octahedron]", "Ru": "6 Te at 2.70 Å and 2 Ti at 3.12 Å [RuTe₆ octahedron]", "Te": "1 Ru at 2.70 Å and 3 Ti (1 at 2.78 and 2 at 2.79 Å)"}, "shortest_distances_of_other_pairs_Å": {"Ti–Ti": 3.87}, "lowest_mixture_of_other_formulas": [{"formula": "TiTe2", "space_group": "P-3m1", "share_of_atoms": 0.75, "formation_energy_eV_per_atom": -0.826, "structure_is_from": "the Materials Project"}, {"formula": "RuTe2", "space_group": "Pnnm", "share_of_atoms": 0.15, "formation_energy_eV_per_atom": -0.398, "structure_is_from": "the Materials Project"}, {"formula": "TiRu", "space_group": "Pm-3m", "share_of_atoms": 0.1, "formation_energy_eV_per_atom": -0.839, "structure_is_from": "the Materials Project"}], "energy_above_that_mixture_meV_per_atom": 65}, "notes_on_the_results": {"notes": ["Through its 6 Te, Ti1 shares edges with 6 Ti, and corners with 6 Ru. Through its 6 Te, Ti2 shares a face with 1 Ru, edges with 6 Ti, and corners with 3 Ru. Through its 6 Te, Ru shares faces with 2 Ti, and corners with 12 Ti.", "The formation energy is relative to ω-Ti (lower in r²SCAN than its usual form), hcp Ru and trigonal Te."]}, "run_times": {"relaxation_and_ground_state": ["The learned potential PET-MAD, first guess at the structure, which DFT may not use (10 atoms): 8 s on 4 vCPUs (AMD EPYC).", "r²SCAN single point, 5 runs (10 atoms): from 13 s (162 k-points, light settings) to 39 s (162 k-points, spin-polarised, light settings) on 4 vCPUs (AMD EPYC), summing to 2.1 min.", "r²SCAN single point, 14 runs: from 9 s (10 atoms, 200 k-points, spin-polarised, light settings) to 2.8 min (20 atoms, 256 k-points, spin-polarised) on 16 vCPUs (AMD EPYC), summing to 9.4 min.", "r²SCAN relaxation, 4 runs (5 steps): from 14 s (10 atoms, 196 k-points) to 2.1 min (20 atoms, 90 k-points, spin-polarised) on 16 vCPUs (AMD EPYC), summing to 3.3 min.", "r²SCAN single point (20 atoms, 100 k-points, spin-polarised, light settings): 7.8 min on 32 vCPUs (AMD EPYC).", "r²SCAN single point with band energies (10 atoms, 8×8×8 k-mesh, bands at 172 k-points, spin-polarised): 36 s on 16 vCPUs (AMD EPYC).", "r²SCAN single point with density of states (10 atoms, 98 k-points, 784-point k-mesh for the density of states, spin-polarised): 19 s on 16 vCPUs (AMD EPYC).", "r²SCAN+SOC single point with density of states (10 atoms, 98 k-points, 784-point k-mesh for the density of states): 59 s on 16 vCPUs (AMD EPYC).", "Together these used 8.2 vCPU-hours."]}}